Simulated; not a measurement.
{"property": "core-level binding energies and their shifts (XPS)", "surface": "hydroxylated MgO(111), with 13.1 bridging OH per nm²", "species": "What this step leaves on the surface.", "step": "First ligand exchange, on hydroxylated MgO(111), with 13.1 bridging OH per nm²: TiCl₄ binds at O–H and loses Cl as HCl", "equation": "O–H* + TiCl₄ → O–TiCl₃* + HCl", "notation": "A star marks what is bound to the surface.", "molecules": ["TiCl₄, titanium tetrachloride", "HCl, hydrogen chloride"], "structure_from": "r²SCAN+rVV10 in our DFT code relaxed it, after a search with a learned potential. In that functional the step's energy is -1.61 eV, where a negative one is downhill. That doesn't show that the step occurs, and the product may have lower forms.", "series": ["Core levels after a step on several surfaces: TiCl₄ binds at X–H and loses Cl as HCl, changing the surface", "Core levels after a step on hydroxylated MgO(111), with 13.1 bridging OH per nm²: MCl₄ binds at O–H and loses Cl as HCl, changing the central atom M", "Core levels after a step on hydroxylated MgO(111), with 13.1 bridging OH per nm²: TiL₄ binds at O–H and loses L as HL, changing the ligand L"], "slab": "The slab was cut from the bulk crystal, with 3 layers of Mg, of which the lowest is held. Both its outer planes are of OH. Here its cell has 48 O, 36 Mg, 23 H, Ti and 3 Cl in all, on 0.91 nm², which makes 1.09 of the added species per nm².", "definition": "A binding energy is the energy that takes one electron out of that atom's core shell, with the other electrons relaxed and the nuclei held, as in the main line of an X-ray photoelectron spectrum (XPS). It counts from the clean face's vacuum level, with the substrate's own lines held where they are on the clean face, as spectra are aligned in practice. A measured spectrum counts from the sample's Fermi level, and so lies several eV lower, so it's the distances between the lines here, the substrate's included, that compare with one. A shift is this line less the other, so that a positive one is a higher binding energy. Its initial-state part is the change in the depth of the shell's Kohn–Sham level without a hole, and its final-state part is the rest, which is negative where the hole is better screened. Satellites, multiplets and vibrations are left out.", "method": "Plane-wave PAW DFT in VASP 6.6.1, in r²SCAN, HSE06 and PBEsol, all on that one structure, with a cutoff of 450 eV, real-space projectors, Gaussian smearing of 0.05 eV, the Γ point, and the Coulomb kernel cut off across the vacuum. The PAW files are O, Mg_GW, H, Ti_sv and Cl_GW. Each energy is the difference of two self-consistent total energies, with and without the hole (ΔSCF). The hole is spherical and has no spin, and the rest of the core is frozen. The runs have no spin. The electron leaves the slab. Our own classical correction turns the thin slab, with a hole in every cell, into a thick solid with one hole. It treats the hole as a charge in a layered dielectric (after Komsa and Pasquarello, Phys. Rev. Lett. 110, 095505, 2013), whose permittivity is the slab's own answer to a field in r²SCAN. With a hole the bands' fillings are held, with few or no empty bands, so VASP's warnings of too few bands and of their order are expected. The energy is minimised until a step gains under 3 meV, or for at most 16 steps (twice, if those still gain over 30), in PBEsol from the ground state's orbitals, and then in each other functional from the last one's. That aims at the state which grows out of the ground state, though where the hole pulls an empty level down, electrons can drift into it. Charges are Bader's, from critic2, and count the hole's own. They're only a rough guide to a shift, since a hole makes its atom's basin swell, and the border between two atoms of one element moves easily. So a species' gain of Bader electrons overstates what the hole draws from the slab, most of all where its atom is bonded to the surface. A bond here is a distance within about 0.4 Å of the sum of two covalent radii.", "scale": "The calculation gives only differences, so each functional is made to match one measured line of each element, which no shift depends on: Ti 2p3/2 at 453.8 eV from the Fermi level in titanium (as given by the X-Ray Data Booklet), with HSE06 made to match r²SCAN on TiCl4 gas instead; Cl 2p3/2 at 207.39 eV in HCl gas (as given by Beach, 1985); O 1s at 539.9 eV in H2O gas (as given by Ozaki et al., 2016); Mg 2p3/2 at 49.5 eV from the Fermi level in magnesium (as given by the X-Ray Data Booklet), with HSE06 made to match r²SCAN on MgCp2 gas instead. ", "known_errors": "Our lab check was on OH, water and small molecules on oxides, half of them on TiO₂. r²SCAN missed 14 measured shifts between two lines of one element in one sample by 0.30 eV on average, or 11% of their mean size (HSE06 by 0.31 eV and PBEsol by 0.29 eV), and by 1.1 at most, and had the right sign in 14 of the 14 of 0.2 eV or more. It missed 4 distances between lines of unlike elements by 0.34 eV on average, or 0.16% (HSE06 by 0.26 eV and PBEsol by 0.53 eV), and by 0.5 at most. That met our own marks. It had no case like this one, with such a species on this sort of substrate, so these values' errors may be larger. A transition metal's own line in a compound is less sure: r²SCAN missed 6 measured shifts of Ti, Cr, Fe and Co between gases by 0.45 eV on average, or 18% (HSE06 by 0.30 eV). The scale of Ti and Mg is set in a metallic crystal, and carries over to other materials less well. On such scales r²SCAN's binding energies of gases were off from measurements by -0.1 to +0.1 eV for Sn, -1.2 to -0.3 eV for Ti, -1.1 to -0.3 eV for Cr, +0.3 to +0.4 eV for Fe and +0.2 to +0.9 eV for Co (at most 0.3%), and no other element was tested. A distance between such a line and another element's has that error too, and shifts between like compounds should be surer. On the molecules by which we chose the PAW files, r²SCAN's shifts differed on average from those of all-electron PySCF, whose whole core relaxes, by 0.09 eV for Ti (3%; 3 molecules; 0.10 eV in the final-state part alone), 0.09 eV for Cl (3%; 7 molecules; 0.03 eV in the final-state part alone), 0.03 eV for O (2%; 8 molecules; 0.05 eV in the final-state part alone) and 0.29 eV for Mg (12%; 4 molecules; 0.07 eV in the final-state part alone). In tests on a few insulators and semiconductors, a line moved by 0.03 eV on average and 0.16 at most with the holes twice as far apart, at the same coverage (21 holes, in PBEsol); by 0.03 eV on average and 0.10 at most with a thicker slab (9 holes, in PBEsol); by 0.01 eV on average and 0.08 at most with a finer k-mesh (15 holes, in PBEsol); by 0.03 eV on average and 0.13 at most with a cutoff of 600 eV and exact projectors (9 holes, in r²SCAN). Between our thin slabs of one compound, the distance of the substrate's own lines from each other varies by up to about 0.4 eV (0.7 in SrTiO₃). No shift of a surface species from a free molecule was checked against measurements, and such a one also has the error of the face's vacuum level. The lines are for this coverage, and include the field of the species in the other cells. In three PBEsol tests outside metals, a quarter of the coverage moved a line by 0.14 to 0.37 eV, or 14 to 27% of the species' change to the vacuum level. A line also depends on its structure: bonds 0.02 Å shorter moved one molecule's Hf 4f by 0.22 eV.", "substrate": {"about": "Its own lines are of a hole on one atom near the clean slab's middle, which is only 3 Å under its outermost atoms, moved by their initial-state shifts to the mean of that element's atoms there.", "binding_energy_eV": {"Mg 2p3/2": {"r²SCAN": 51.51, "HSE06": 51.55, "PBEsol": 51.35}, "O 1s": {"r²SCAN": 532.23, "HSE06": 532.09, "PBEsol": 532.36}}, "electronic_permittivity_in_the_slab's_middle_in_r²SCAN": 2.9, "change_of_the_vacuum_level_from_the_clean_face's_in_r²SCAN_eV": 3.37}, "lines": [{"line": "Ti 2p3/2", "atom": "Ti1", "which_is": "Ti in Cl3Ti, bonded to 3 Cl, and to 3 O of the surface", "atoms_like_it_with_itself": 1, "bond_lengths_ang": {"Cl": [2.29, 2.29, 2.46], "surface O": [1.77, 2.18, 2.18]}, "height_over_the_clean_face's_outermost_heavy_atom_ang": 1.4, "rerun": "So r²SCAN and HSE06 were run again from r²SCAN's own ground state, which stops sooner, with less of that transfer, and those are the values here. Where a transfer is real, the first value may be the better one. PBEsol's correction for the images takes the new dipole too. At first r²SCAN gave 460.27 eV.", "doubt": "Its energy was slow to settle, probably as electrons drifted into a level that the hole pulls down. So every functional's value may include some or all of that transfer, and a measured line may be split, or lie higher. ", "binding_energy_eV": {"r²SCAN": 460.41, "HSE06": 460.54, "PBEsol": 459.99}, "shifts": [{"from": "free TiCl4's Ti bonded to 4 Cl", "eV": {"r²SCAN": -4.54, "HSE06": -4.41, "PBEsol": -4.57}, "initial-state_part_in_r²SCAN_eV": -3.38, "final-state_part_in_r²SCAN_eV": -1.16}], "in_r²SCAN": {"bader_charge_without_and_with_the_hole_e": [2.16, 1.9], "species'_gain_of_bader_electrons_with_the_hole": 0.61, "correction_for_the_hole's_images_already_included_eV": 3.29}}, {"line": "Cl 2p3/2", "atom": "Cl2", "which_is": "Cl in Cl3Ti, bonded to Ti", "atoms_like_it_with_itself": 1, "bond_lengths_ang": {"Ti": [2.46]}, "hydrogen_bonds": ["accepted from O, 2.26 Å from the H"], "height_over_the_clean_face's_outermost_heavy_atom_ang": 2.6, "binding_energy_eV": {"r²SCAN": 200.54, "HSE06": 200.53, "PBEsol": 200.64}, "shifts": [{"from": "free TiCl4's Cl bonded to Ti", "eV": {"r²SCAN": -5.48, "HSE06": -5.54, "PBEsol": -5.39}, "initial-state_part_in_r²SCAN_eV": -4.69, "final-state_part_in_r²SCAN_eV": -0.79}], "in_r²SCAN": {"bader_charge_without_and_with_the_hole_e": [-0.7, 0.03], "species'_gain_of_bader_electrons_with_the_hole": 0.23, "correction_for_the_hole's_images_already_included_eV": 3.44}}, {"line": "Cl 2p3/2", "atom": "Cl3", "which_is": "Cl in Cl3Ti, bonded to Ti", "atoms_like_it_with_itself": 2, "bond_lengths_ang": {"Ti": [2.29]}, "hydrogen_bonds": ["accepted from O, 2.21 Å from the H"], "height_over_the_clean_face's_outermost_heavy_atom_ang": 2.7, "binding_energy_eV": {"r²SCAN": 201.06, "HSE06": 201.05, "PBEsol": 201.11}, "shifts": [{"from": "free TiCl4's Cl bonded to Ti", "eV": {"r²SCAN": -4.97, "HSE06": -5.01, "PBEsol": -4.92}, "initial-state_part_in_r²SCAN_eV": -4.1, "final-state_part_in_r²SCAN_eV": -0.87}], "in_r²SCAN": {"bader_charge_without_and_with_the_hole_e": [-0.61, 0.07], "species'_gain_of_bader_electrons_with_the_hole": 0.24, "correction_for_the_hole's_images_already_included_eV": 3.44}}, {"line": "O 1s", "atom": "O4", "which_is": "surface O bonded to H and 3 Mg, and to Ti of the species", "atoms_like_it_with_itself": 2, "bond_lengths_ang": {"H": [0.97], "Mg": [2.09, 2.1, 2.25], "species Ti": [2.18]}, "height_over_the_clean_face's_outermost_heavy_atom_ang": 0.2, "binding_energy_eV": {"r²SCAN": 534.45, "HSE06": 534.36, "PBEsol": 534.4}, "shifts": [{"from": "the substrate's own line", "eV": {"r²SCAN": 2.22, "HSE06": 2.28, "PBEsol": 2.03}, "initial-state_part_in_r²SCAN_eV": 1.95, "final-state_part_in_r²SCAN_eV": 0.27}], "in_r²SCAN": {"bader_charge_without_and_with_the_hole_e": [-1.42, -0.91], "correction_for_the_hole's_images_already_included_eV": 3.2}}, {"line": "O 1s", "atom": "O5", "which_is": "surface O bonded to 3 Mg, and to Ti of the species", "atoms_like_it_with_itself": 1, "bond_lengths_ang": {"Mg": [2.07, 2.07, 2.19], "species Ti": [1.77]}, "height_over_the_clean_face's_outermost_heavy_atom_ang": 0.1, "binding_energy_eV": {"r²SCAN": 532.89, "HSE06": 532.81, "PBEsol": 533.0}, "shifts": [{"from": "the substrate's own line", "eV": {"r²SCAN": 0.66, "HSE06": 0.73, "PBEsol": 0.64}, "initial-state_part_in_r²SCAN_eV": 1.41, "final-state_part_in_r²SCAN_eV": -0.75}], "in_r²SCAN": {"bader_charge_without_and_with_the_hole_e": [-1.25, -0.79], "correction_for_the_hole's_images_already_included_eV": 3.25}}], "agreement_of_the_functionals": {"shifts_whose_sign_they_agree_on": 5, "shifts_whose_sign_they_disagree_on": 0, "their_mean_span": "0.15 eV, or 4% of the shifts' mean size"}, "clean_face's_top_atoms'_binding_energies_in_r²SCAN_eV": ["O bonded to H and 3 Mg, 0.0 Å deep: 534.41", "O bonded to 6 Mg, 2.3 Å deep: 532.23"], "structure": {"about": "In Å, with z along the outward normal. The atoms with lines are numbered, and the rest of the species and the slab's nearest atoms follow.", "cell_ang": [[10.276, 0.0, 0.0], [-5.138, 8.899, 0.0], [0.0, 0.0, 21.0]], "atoms": ["Ti1 0.00 0.00 0.00", "Cl2 2.14 0.00 1.21", "Cl3 -0.80 1.71 1.30", "O4 1.13 1.37 -1.27", "O5 -1.17 0.00 -1.33", "Cl -0.80 -1.71 1.29", "H 1.72 1.67 -0.57", "Mg -0.52 -1.53 -2.56", "Mg -0.51 1.53 -2.56", "Mg 2.10 0.00 -2.54", "O 1.13 -1.36 -1.27", "Mg -3.03 0.00 -2.46", "H -1.30 -2.83 -0.54", "H -1.29 2.83 -0.54", "Mg 2.06 2.98 -2.53", "H 3.60 0.00 -0.51", "H 1.72 -1.66 -0.57", "O 0.37 0.00 -3.70", "O -1.36 2.97 -1.49", "O 3.76 0.00 -1.46", "O -1.36 -2.97 -1.49", "O -2.20 -1.47 -3.72", "O -2.20 1.47 -3.72", "O 2.91 1.49 -3.71", "O 0.37 2.96 -3.73", "O 3.72 2.93 -1.42", "O 1.19 4.42 -1.44", "O -3.89 -1.47 -1.43", "O -3.88 1.48 -1.42", "H -3.82 -1.46 -0.47"]}, "run_times": ["the ground state of a slab in VASP, in PBEsol and then r²SCAN and then HSE06, with its answer to a field (111 atoms): 508 s on 16 vCPUs (AMD EPYC).", "a core hole of a slab in VASP, in PBEsol and then r²SCAN and then HSE06, 5 runs (111 atoms): 329 to 578 s each on 16 vCPUs (AMD EPYC, Intel Xeon).", "a core hole of a slab in VASP, in r²SCAN and then HSE06 (111 atoms): 435 s on 16 vCPUs (AMD EPYC)."]}